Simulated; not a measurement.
{"material": "amorphous Zr₀.₆Hf₀.₄O₂ on GaAs", "family": "amorphous insulators on silicon, germanium and other cubic channels", "design": {"channel": "GaAs", "host": "Zr", "guest": "Hf", "share": 0.4, "nitrogen": 0}, "what": "one periodic stack of amorphous Zr₀.₆Hf₀.₄O₂ and GaAs(001), with two interfaces", "formula": "Ga48Hf17Zr25As40O96", "method": "A stack is periodic, with two abrupt interfaces on GaAs(001), and has no native oxide, interlayer, hydrogen or fixed charge. Both of the channel's faces end in Ga. The insulator has just enough extra anions to take the electrons of the faces' cut bonds. The insulator was melted and quenched between the faces by the learned potential PET-MAD, with every mass set to 25 u, under restraints that keep the channel whole, its back bonds free of anions, the anions apart and the film unpolarised. Then r²SCAN relaxed it for up to about eight steps at one k-point, with the channel's inner planes held, and lined up the two sides by the potentials at their atoms. The insulator's edges are medians over 6 cells of the glass alone, which PET-MAD quenched and r²SCAN relaxed. They are from PBE0 with 1/ε∞ of exact exchange, in one snapshot of PET-MAD's zero-point and 300 K vibrations. The channel's edges are HSE06's at r²SCAN's lattice, with the valence edge raised as spin–orbit coupling raises r²SCAN's. The code is our DFT code, but for the channel's lattice and spin–orbit shift and the glass's ε∞, which are VASP's.", "check_against_measurements": {"summary": "This method failed its check, against internal photoemission from one group on 12 channels and photoemission from seven groups on silicon. Between channels, a change in the insulator's conduction edge over the channel's valence edge was 0.68 eV off (root mean square), where 0.5 was allowed and predicting no change gives 0.70. A change of insulator was 0.69 eV off for electrons, against 0.64, and 0.87 for holes, against 0.92. Without silica, both were about twice as far off as predicting no change. Against internal photoemission, the conduction edges of insulators other than silica lay 0.5 eV too low on silicon, on average, and 0.5 eV too high on germanium. Barriers for holes were 0.7 eV too high on average, and Al₂O₃'s and HfO₂'s on silicon 0.9 to 2.3 eV too high. Nine of the alloy channels weren't compared, SiGe among them. The channel's gap, which the barrier for electrons subtracts, is unchecked, as are the density, the permittivity and the bonds.", "properties": {}}, "caveats": ["The potential feels no long-range field, and it sets where the ions near the interface end up, and so the interface's dipole. Melting eight pairs again in r²SCAN moved their mean barriers by up to 0.7 eV, and the standard errors leave that out.", "A stack has a gap if r²SCAN gives it over 0.3 eV at its one k-point. The others are averaged in, and the mean is unsound if they are the majority.", "By our own rule, a cell is partly crystallised if its cations' strongest Bragg peak is over half a perfect crystal's. Glassy ones have 0.15 to 0.4 of it, and some lie between.", "The hybrid's gaps of these glasses can miss those of real films by about 2 eV either way. Silica's is 9.9 eV against a measured 8.9 (Afanas'ev and Stesmans, 2000)."], "this_stack": {"electron_barrier_ev": 1.126, "hole_barrier_ev": 3.276, "r2scan_gap_at_one_k_point_ev": 1.743}, "mean_of_all_stacks": {"electron_barrier_ev": 1.685, "hole_barrier_ev": 2.717, "percent_with_a_gap": 100.0}, "partly_crystallised": false, "strongest_bragg_peak_of_the_cations": 0.214, "mean_atom_of_the_channel_faces": {"bonds_to_insulator_anions": 2.0, "bonds_to_insulator_cations": 0.0, "bonds_along_the_face": 0.0, "share_with_under_four_bonds": 0.0}, "largest_force_left_ev_angstrom": 0.131, "quench_ps": 13.8, "structure_from_learned_potential": {"lattice_angstrom": [[11.336, 0.0, 0.0], [0.0, 11.336, 0.0], [0.0, 0.0, 31.25]], "sites_fractional": [["Ga", 0.0425, 0.0176, 0.4589], ["Ga", 0.2431, 0.2363, 0.4565], ["Ga", 0.0065, 0.5239, 0.45], ["Ga", 0.2333, 0.7353, 0.4536], ["Ga", 0.5324, 0.0285, 0.4465], ["Ga", 0.7573, 0.2395, 0.4569], ["Ga", 0.5203, 0.5308, 0.4676], ["Ga", 0.7126, 0.7549, 0.4602], ["As", 0.1268, 0.3762, 0.4114], ["As", 0.3787, 0.1336, 0.4085], ["As", 0.1311, 0.8778, 0.4083], ["As", 0.3806, 0.6223, 0.4128], ["As", 0.6302, 0.3831, 0.4169], ["As", 0.8907, 0.1227, 0.4118], ["As", 0.6268, 0.8775, 0.4045], ["As", 0.8662, 0.6425, 0.4116], ["Ga", 0.0024, 0.2514, 0.364], ["Ga", 0.2548, 0.0014, 0.363], ["Ga", 0.999, 0.7544, 0.3639], ["Ga", 0.255, 0.5013, 0.3651], ["Ga", 0.5085, 0.2619, 0.3653], ["Ga", 0.7602, 0.004, 0.3636], ["Ga", 0.496, 0.7481, 0.3635], ["Ga", 0.7509, 0.5025, 0.3664], ["As", 0.125, 0.125, 0.3174], ["As", 0.375, 0.375, 0.3174], ["As", 0.125, 0.625, 0.3174], ["As", 0.375, 0.875, 0.3174], ["As", 0.625, 0.125, 0.3174], ["As", 0.875, 0.375, 0.3174], ["As", 0.625, 0.625, 0.3174], ["As", 0.875, 0.875, 0.3174], ["Ga", 0.0, 0.0, 0.2721], ["Ga", 0.25, 0.25, 0.2721], ["Ga", 0.0, 0.5, 0.2721], ["Ga", 0.25, 0.75, 0.2721], ["Ga", 0.5, 0.0, 0.2721], ["Ga", 0.75, 0.25, 0.2721], ["Ga", 0.5, 0.5, 0.2721], ["Ga", 0.75, 0.75, 0.2721], ["As", 0.125, 0.375, 0.2267], ["As", 0.375, 0.125, 0.2267], ["As", 0.125, 0.875, 0.2267], ["As", 0.375, 0.625, 0.2267], ["As", 0.625, 0.375, 0.2267], ["As", 0.875, 0.125, 0.2267], ["As", 0.625, 0.875, 0.2267], ["As", 0.875, 0.625, 0.2267], ["Ga", 0.0, 0.25, 0.1814], ["Ga", 0.25, 0.0, 0.1814], ["Ga", 0.0, 0.75, 0.1814], ["Ga", 0.25, 0.5, 0.1814], ["Ga", 0.5, 0.25, 0.1814], ["Ga", 0.75, 0.0, 0.1814], ["Ga", 0.5, 0.75, 0.1814], ["Ga", 0.75, 0.5, 0.1814], ["As", 0.125, 0.125, 0.136], ["As", 0.375, 0.375, 0.136], ["As", 0.125, 0.625, 0.136], ["As", 0.375, 0.875, 0.136], ["As", 0.625, 0.125, 0.136], ["As", 0.875, 0.375, 0.136], ["As", 0.625, 0.625, 0.136], ["As", 0.875, 0.875, 0.136], ["Ga", 0.9988, 0.0002, 0.0893], ["Ga", 0.2488, 0.2552, 0.0902], ["Ga", 0.9913, 0.5087, 0.0931], ["Ga", 0.253, 0.7521, 0.0885], ["Ga", 0.4923, 0.0039, 0.0875], ["Ga", 0.7524, 0.2487, 0.0917], ["Ga", 0.4955, 0.5012, 0.0894], ["Ga", 0.7427, 0.7605, 0.0898], ["As", 0.113, 0.3844, 0.0509], ["As", 0.3788, 0.1467, 0.0405], ["As", 0.14, 0.8932, 0.0412], ["As", 0.3623, 0.6164, 0.041], ["As", 0.6365, 0.3827, 0.0484], ["As", 0.8637, 0.1174, 0.0451], ["As", 0.6116, 0.8745, 0.041], ["As", 0.8805, 0.6428, 0.0456], ["Ga", 0.9914, 0.2539, 0.0091], ["Ga", 0.227, 0.0621, 0.9938], ["Ga", 0.0347, 0.7419, 0.0028], ["Ga", 0.2101, 0.5042, 0.9968], ["Ga", 0.5362, 0.2555, 0.9973], ["Ga", 0.7125, 0.0237, 0.9965], ["Ga", 0.5014, 0.7277, 0.9969], ["Ga", 0.738, 0.5328, 0.005], ["O", 0.2588, 0.0799, 0.9333], ["O", 0.7901, 0.3033, 0.683], ["Hf", 0.2026, 0.1629, 0.5506], ["Hf", 0.0845, 0.6812, 0.9062], ["O", 0.0199, 0.2966, 0.7103], ["Zr", 0.5022, 0.3731, 0.7621], ["Zr", 0.972, 0.0532, 0.61], ["O", 0.012, 0.9307, 0.5062], ["O", 0.4436, 0.7621, 0.9434], ["Zr", 0.6788, 0.2294, 0.6201], ["Zr", 0.4022, 0.8734, 0.5396], ["Zr", 0.0317, 0.5175, 0.8246], ["O", 0.6227, 0.138, 0.8352], ["Hf", 0.8987, 0.8591, 0.5432], ["O", 0.8392, 0.2716, 0.5059], ["Zr", 0.8816, 0.196, 0.7211], ["Hf", 0.7098, 0.2976, 0.8342], ["O", 0.2196, 0.2063, 0.7509], ["O", 0.6964, 0.4153, 0.882], ["O", 0.7954, 0.5823, 0.7256], ["O", 0.4653, 0.5564, 0.8832], ["O", 0.7733, 0.0317, 0.7266], ["O", 0.1101, 0.6866, 0.8294], ["O", 0.2842, 0.9617, 0.7562], ["O", 0.9604, 0.5067, 0.593], ["O", 0.6239, 0.6432, 0.485], ["Zr", 0.1795, 0.259, 0.9234], ["O", 0.2517, 0.5909, 0.5603], ["O", 0.936, 0.071, 0.6732], ["O", 0.4201, 0.1994, 0.7844], ["Zr", 0.5896, 0.4896, 0.9258], ["Zr", 0.3415, 0.4482, 0.8478], ["O", 0.1234, 0.6273, 0.9705], ["O", 0.6287, 0.1713, 0.5645], ["O", 0.9515, 0.488, 0.5052], ["O", 0.5225, 0.5331, 0.7185], ["O", 0.0275, 0.0396, 0.9038], ["Hf", 0.9643, 0.8213, 0.8158], ["Zr", 0.1541, 0.3703, 0.7441], ["O", 0.681, 0.3797, 0.775], ["O", 0.8388, 0.314, 0.6016], ["O", 0.8206, 0.2313, 0.882], ["O", 0.0023, 0.5619, 0.6712], ["O", 0.377, 0.7656, 0.8295], ["O", 0.181, 0.6288, 0.747], ["O", 0.6161, 0.1341, 0.9754], ["Zr", 0.8816, 0.4379, 0.6495], ["O", 0.7928, 0.7272, 0.5777], ["O", 0.0057, 0.0584, 0.7527], ["O", 0.3732, 0.4796, 0.7838], ["O", 0.0082, 0.4781, 0.7592], ["O", 0.1461, 0.1248, 0.4858], ["Zr", 0.397, 0.1026, 0.7259], ["O", 0.3219, 0.2863, 0.8759], ["O", 0.6706, 0.0807, 0.6514], ["O", 0.614, 0.7844, 0.7307], ["O", 0.2942, 0.2655, 0.5936], ["Hf", 0.2026, 0.9889, 0.8809], ["Zr", 0.9941, 0.6425, 0.7284], ["O", 0.1729, 0.415, 0.8139], ["O", 0.5293, 0.6561, 0.6383], ["O", 0.1305, 0.1324, 0.8386], ["O", 0.9373, 0.7678, 0.8763], ["O", 0.6013, 0.6052, 0.9802], ["O", 0.2754, 0.4195, 0.7004], ["O", 0.0356, 0.291, 0.8882], ["Zr", 0.0843, 0.5768, 0.5391], ["O", 0.8378, 0.8764, 0.7744], ["O", 0.1217, 0.6274, 0.477], ["O", 0.4772, 0.7155, 0.5598], ["O", 0.8642, 0.4308, 0.8279], ["O", 0.6558, 0.1156, 0.4735], ["Zr", 0.6255, 0.7596, 0.5938], ["Zr", 0.6485, 0.6476, 0.6888], ["O", 0.9221, 0.772, 0.6856], ["O", 0.37, 0.4712, 0.6129], ["O", 0.543, 0.3229, 0.634], ["Zr", 0.7094, 0.0139, 0.7915], ["O", 0.78, 0.9518, 0.9506], ["O", 0.9272, 0.3352, 0.9653], ["O", 0.5595, 0.0322, 0.7474], ["O", 0.3167, 0.1492, 0.668], ["O", 0.9946, 0.5324, 0.8908], ["O", 0.3833, 0.7382, 0.7504], ["Hf", 0.5341, 0.761, 0.7886], ["O", 0.5128, 0.3593, 0.9522], ["O", 0.4664, 0.2708, 0.7114], ["O", 0.2859, 0.6658, 0.6646], ["O", 0.7554, 0.8608, 0.5046], ["O", 0.7693, 0.4985, 0.9487], ["O", 0.3034, 0.2665, 0.5108], ["O", 0.4388, 0.4701, 0.5123], ["Hf", 0.3631, 0.6535, 0.6076], ["O", 0.3277, 0.8387, 0.6046], ["O", 0.8331, 0.0188, 0.5646], ["Hf", 0.9043, 0.9151, 0.9128], ["Zr", 0.3649, 0.7113, 0.8915], ["O", 0.615, 0.8891, 0.8179], ["Hf", 0.9227, 0.9245, 0.7191], ["O", 0.6867, 0.8117, 0.6546], ["Hf", 0.1593, 0.0645, 0.7805], ["O", 0.9541, 0.88, 0.611], ["O", 0.1149, 0.1786, 0.9805], ["Zr", 0.6658, 0.0291, 0.5327], ["O", 0.2894, 0.8133, 0.5002], ["Hf", 0.3167, 0.416, 0.5513], ["Zr", 0.8779, 0.3942, 0.9104], ["O", 0.7739, 0.5752, 0.6435], ["Zr", 0.2315, 0.7798, 0.7829], ["O", 0.2124, 0.8178, 0.9009], ["Hf", 0.3174, 0.005, 0.6252], ["O", 0.9991, 0.8029, 0.9496], ["O", 0.4444, 0.9722, 0.6761], ["O", 0.3383, 0.0414, 0.5629], ["O", 0.1294, 0.9107, 0.8221], ["O", 0.0524, 0.8154, 0.7528], ["Zr", 0.3413, 0.5915, 0.7152], ["O", 0.2417, 0.5795, 0.8857], ["O", 0.2297, 0.3965, 0.9537], ["O", 0.5105, 0.9627, 0.5001], ["O", 0.3508, 0.03, 0.8521], ["O", 0.9103, 0.6534, 0.7953], ["O", 0.836, 0.1826, 0.7963], ["Zr", 0.6172, 0.9531, 0.6889], ["Hf", 0.9433, 0.3434, 0.5471], ["Zr", 0.3765, 0.3206, 0.6508], ["O", 0.5135, 0.3504, 0.8334], ["O", 0.5789, 0.9205, 0.5775], ["O", 0.028, 0.1898, 0.5674], ["Hf", 0.9522, 0.147, 0.8536], ["O", 0.0155, 0.7212, 0.5646], ["O", 0.1506, 0.0434, 0.611], ["O", 0.6294, 0.6242, 0.8054], ["Zr", 0.9217, 0.6939, 0.6214], ["Hf", 0.4464, 0.1745, 0.844], ["O", 0.1314, 0.3943, 0.5443], ["O", 0.8732, 0.9794, 0.8476], ["Hf", 0.7684, 0.5391, 0.7859]]}, "structure_after_r2scan": {"lattice_angstrom": [[11.336, 0.0, 0.0], [0.0, 11.336, 0.0], [0.0, 0.0, 31.25]], "sites_fractional": [["Ga", 0.0394, 0.004, 0.4573], ["Ga", 0.24, 0.2239, 0.456], ["Ga", 0.0064, 0.5165, 0.45], ["Ga", 0.23, 0.7273, 0.4529], ["Ga", 0.5321, 0.0227, 0.4454], ["Ga", 0.757, 0.2318, 0.4559], ["Ga", 0.5196, 0.5208, 0.4652], ["Ga", 0.7142, 0.7442, 0.4587], ["As", 0.127, 0.3699, 0.4118], ["As", 0.3787, 0.1283, 0.4077], ["As", 0.1319, 0.8709, 0.4066], ["As", 0.3794, 0.6175, 0.4123], ["As", 0.6307, 0.3763, 0.416], ["As", 0.8902, 0.1159, 0.4112], ["As", 0.6269, 0.8717, 0.4041], ["As", 0.8675, 0.6365, 0.4113], ["Ga", 0.0008, 0.2485, 0.364], ["Ga", 0.2536, 0.9992, 0.3624], ["Ga", 0.9975, 0.7514, 0.3633], ["Ga", 0.2531, 0.4984, 0.3649], ["Ga", 0.5072, 0.2592, 0.3648], ["Ga", 0.7578, 0.0012, 0.3633], ["Ga", 0.4939, 0.7454, 0.3633], ["Ga", 0.7495, 0.4995, 0.3659], ["As", 0.125, 0.125, 0.3174], ["As", 0.375, 0.375, 0.3174], ["As", 0.125, 0.625, 0.3174], ["As", 0.375, 0.875, 0.3174], ["As", 0.625, 0.125, 0.3174], ["As", 0.875, 0.375, 0.3174], ["As", 0.625, 0.625, 0.3174], ["As", 0.875, 0.875, 0.3174], ["Ga", 0.0, 0.0, 0.2721], ["Ga", 0.25, 0.25, 0.2721], ["Ga", 0.0, 0.5, 0.2721], ["Ga", 0.25, 0.75, 0.2721], ["Ga", 0.5, 0.0, 0.2721], ["Ga", 0.75, 0.25, 0.2721], ["Ga", 0.5, 0.5, 0.2721], ["Ga", 0.75, 0.75, 0.2721], ["As", 0.125, 0.375, 0.2267], ["As", 0.375, 0.125, 0.2267], ["As", 0.125, 0.875, 0.2267], ["As", 0.375, 0.625, 0.2267], ["As", 0.625, 0.375, 0.2267], ["As", 0.875, 0.125, 0.2267], ["As", 0.625, 0.875, 0.2267], ["As", 0.875, 0.625, 0.2267], ["Ga", 0.0, 0.25, 0.1814], ["Ga", 0.25, 0.0, 0.1814], ["Ga", 0.0, 0.75, 0.1814], ["Ga", 0.25, 0.5, 0.1814], ["Ga", 0.5, 0.25, 0.1814], ["Ga", 0.75, 0.0, 0.1814], ["Ga", 0.5, 0.75, 0.1814], ["Ga", 0.75, 0.5, 0.1814], ["As", 0.125, 0.125, 0.136], ["As", 0.375, 0.375, 0.136], ["As", 0.125, 0.625, 0.136], ["As", 0.375, 0.875, 0.136], ["As", 0.625, 0.125, 0.136], ["As", 0.875, 0.375, 0.136], ["As", 0.625, 0.625, 0.136], ["As", 0.875, 0.875, 0.136], ["Ga", 0.9985, 0.0003, 0.0889], ["Ga", 0.2482, 0.2538, 0.09], ["Ga", 0.9913, 0.5091, 0.0927], ["Ga", 0.2547, 0.7487, 0.0881], ["Ga", 0.4943, 0.0006, 0.0874], ["Ga", 0.7507, 0.2486, 0.0919], ["Ga", 0.4951, 0.5008, 0.0893], ["Ga", 0.743, 0.7584, 0.0889], ["As", 0.1086, 0.3809, 0.0496], ["As", 0.3787, 0.1417, 0.0407], ["As", 0.1401, 0.8883, 0.0417], ["As", 0.3613, 0.6089, 0.0385], ["As", 0.6319, 0.3785, 0.0479], ["As", 0.8552, 0.1133, 0.0443], ["As", 0.6092, 0.8677, 0.0389], ["As", 0.8775, 0.6372, 0.0435], ["Ga", 0.9833, 0.2492, 0.009], ["Ga", 0.227, 0.0538, 0.9953], ["Ga", 0.0322, 0.7399, 0.0029], ["Ga", 0.207, 0.4921, 0.9939], ["Ga", 0.5319, 0.2484, 0.9971], ["Ga", 0.7076, 0.017, 0.9939], ["Ga", 0.5041, 0.7149, 0.9933], ["Ga", 0.7376, 0.5198, 0.0031], ["O", 0.2434, 0.0773, 0.9343], ["O", 0.7909, 0.2755, 0.6823], ["Hf", 0.201, 0.143, 0.5494], ["Hf", 0.0852, 0.6743, 0.9082], ["O", 0.0083, 0.3217, 0.6952], ["Zr", 0.5141, 0.3816, 0.7548], ["Zr", 0.9675, 0.0427, 0.6093], ["O", 0.0125, 0.9066, 0.5024], ["O", 0.4449, 0.7416, 0.939], ["Zr", 0.6858, 0.2085, 0.6217], ["Zr", 0.406, 0.8612, 0.5373], ["Zr", 0.0317, 0.5098, 0.8265], ["O", 0.6173, 0.1225, 0.8262], ["Hf", 0.9023, 0.8432, 0.5425], ["O", 0.8389, 0.2629, 0.5049], ["Zr", 0.902, 0.19, 0.7202], ["Hf", 0.704, 0.2814, 0.8288], ["O", 0.1445, 0.2193, 0.7533], ["O", 0.6813, 0.3933, 0.8782], ["O", 0.7977, 0.5801, 0.7257], ["O", 0.4607, 0.5367, 0.8792], ["O", 0.7824, 0.0224, 0.724], ["O", 0.1137, 0.6762, 0.8232], ["O", 0.2744, 0.9443, 0.7455], ["O", 0.9709, 0.4802, 0.5921], ["O", 0.6254, 0.6309, 0.4827], ["Zr", 0.1363, 0.246, 0.9278], ["O", 0.2563, 0.5701, 0.5576], ["O", 0.9592, 0.064, 0.675], ["O", 0.353, 0.1311, 0.7842], ["Zr", 0.5847, 0.4745, 0.9242], ["Zr", 0.3393, 0.4338, 0.8427], ["O", 0.1198, 0.6214, 0.9705], ["O", 0.635, 0.1589, 0.5649], ["O", 0.9521, 0.4784, 0.5049], ["O", 0.5242, 0.5226, 0.7108], ["O", 0.0206, 0.046, 0.9029], ["Hf", 0.9717, 0.8157, 0.814], ["Zr", 0.1436, 0.3835, 0.7407], ["O", 0.6915, 0.374, 0.7712], ["O", 0.8449, 0.2911, 0.6016], ["O", 0.8188, 0.2161, 0.876], ["O", 0.0062, 0.5596, 0.6694], ["O", 0.379, 0.7492, 0.8241], ["O", 0.1775, 0.6065, 0.7407], ["O", 0.6169, 0.1329, 0.9733], ["Zr", 0.9003, 0.4119, 0.6495], ["O", 0.8, 0.7031, 0.574], ["O", 0.0101, 0.0377, 0.7579], ["O", 0.3771, 0.4749, 0.7782], ["O", 0.9921, 0.4692, 0.7606], ["O", 0.1423, 0.1115, 0.4843], ["Zr", 0.4078, 0.0702, 0.7223], ["O", 0.3279, 0.2744, 0.8674], ["O", 0.7082, 0.0488, 0.644], ["O", 0.6146, 0.7701, 0.7244], ["O", 0.2847, 0.2486, 0.5931], ["Hf", 0.2063, 0.9808, 0.8823], ["Zr", 0.9859, 0.6348, 0.7269], ["O", 0.1749, 0.4188, 0.8093], ["O", 0.5405, 0.6345, 0.6306], ["O", 0.1405, 0.1133, 0.8401], ["O", 0.9504, 0.7686, 0.8752], ["O", 0.6117, 0.599, 0.9747], ["O", 0.2778, 0.4048, 0.6962], ["O", 0.031, 0.294, 0.8745], ["Zr", 0.0858, 0.5618, 0.5393], ["O", 0.8415, 0.8616, 0.7715], ["O", 0.1198, 0.6198, 0.477], ["O", 0.4785, 0.699, 0.5536], ["O", 0.8588, 0.427, 0.8308], ["O", 0.6567, 0.1073, 0.4724], ["Zr", 0.6312, 0.739, 0.5859], ["Zr", 0.6568, 0.6326, 0.683], ["O", 0.9199, 0.765, 0.6847], ["O", 0.3831, 0.4471, 0.6087], ["O", 0.5361, 0.2762, 0.6401], ["Zr", 0.7168, 0.9966, 0.7882], ["O", 0.7762, 0.9463, 0.9475], ["O", 0.9669, 0.3057, 0.9524], ["O", 0.5668, 0.0095, 0.7422], ["O", 0.3153, 0.1255, 0.6681], ["O", 0.9871, 0.5303, 0.891], ["O", 0.381, 0.7269, 0.7443], ["Hf", 0.5322, 0.7472, 0.7827], ["O", 0.5026, 0.3537, 0.9526], ["O", 0.4583, 0.2479, 0.7202], ["O", 0.2907, 0.6463, 0.6581], ["O", 0.7557, 0.8457, 0.5047], ["O", 0.7683, 0.4568, 0.9491], ["O", 0.3065, 0.244, 0.51], ["O", 0.4363, 0.4531, 0.5084], ["Hf", 0.373, 0.631, 0.6027], ["O", 0.3344, 0.819, 0.6018], ["O", 0.8398, 0.007, 0.5599], ["Hf", 0.9054, 0.915, 0.9114], ["Zr", 0.364, 0.6973, 0.8871], ["O", 0.618, 0.8719, 0.8119], ["Hf", 0.9328, 0.918, 0.7188], ["O", 0.6941, 0.789, 0.648], ["Hf", 0.1761, 0.0609, 0.7802], ["O", 0.9463, 0.8699, 0.6102], ["O", 0.1069, 0.1609, 0.9869], ["Zr", 0.6699, 0.0188, 0.5313], ["O", 0.2902, 0.8084, 0.498], ["Hf", 0.3186, 0.3954, 0.5484], ["Zr", 0.8721, 0.3813, 0.9029], ["O", 0.7839, 0.5521, 0.6435], ["Zr", 0.23, 0.7661, 0.7788], ["O", 0.2133, 0.806, 0.899], ["Hf", 0.3141, 0.9818, 0.6232], ["O", 0.9998, 0.8038, 0.9494], ["O", 0.4628, 0.9589, 0.6684], ["O", 0.3414, 0.0267, 0.5632], ["O", 0.1429, 0.8999, 0.8182], ["O", 0.0543, 0.799, 0.7502], ["Zr", 0.3395, 0.5789, 0.7106], ["O", 0.2355, 0.5709, 0.8835], ["O", 0.2158, 0.3812, 0.9504], ["O", 0.5116, 0.9552, 0.4986], ["O", 0.3655, 0.0068, 0.8615], ["O", 0.9077, 0.6477, 0.798], ["O", 0.8419, 0.18, 0.7912], ["Zr", 0.6329, 0.933, 0.6832], ["Hf", 0.946, 0.329, 0.5462], ["Zr", 0.3682, 0.2987, 0.6493], ["O", 0.5093, 0.3225, 0.8191], ["O", 0.5842, 0.9023, 0.5738], ["O", 0.0285, 0.1732, 0.5657], ["Hf", 0.9563, 0.1411, 0.8467], ["O", 0.0226, 0.7062, 0.5675], ["O", 0.1468, 0.0203, 0.6075], ["O", 0.6218, 0.6074, 0.7995], ["Zr", 0.9218, 0.6806, 0.6226], ["Hf", 0.4347, 0.1533, 0.8382], ["O", 0.1336, 0.3769, 0.5395], ["O", 0.8753, 0.9714, 0.8434], ["Hf", 0.7725, 0.5328, 0.7859]]}, "definitions": "The barrier for holes is the channel's valence edge less the insulator's, and that for electrons is the insulator's conduction edge less the channel's. By our own rule, the glass's valence edge passes over one filled level for every 20 anions, which in oxides usually puts it 0.2 to 0.7 eV under the highest, and with nitrogen can put it further. Its conduction edge passes over up to as many empty levels that are spread over fewer than ten atoms.", "run_times": ["r²SCAN and HSE06 on the channel's crystal in our DFT code (8 atoms): 46 s on 16 vCPUs (Intel Xeon).", "melt, quench and vibrations of the glass with PET-MAD, 6 runs (99 atoms): 1,718 to 1,877 s each on 4 vCPUs (AMD EPYC).", "r²SCAN relaxation of the glass in our DFT code, 6 runs (99 atoms): 141 to 843 s each on 16 vCPUs (AMD EPYC, Intel Xeon).", "levels of the glass in our DFT code, once with HSE06 and twice with dielectric-dependent PBE0, 6 runs (99 atoms): 269 to 452 s each on 16 vCPUs (AMD EPYC).", "melt and quench of the insulator on the channel with PET-MAD, 10 runs (226 atoms): 507 to 1,978 s each on 16 vCPUs (AMD EPYC, Intel Xeon).", "r²SCAN relaxation of the stack in our DFT code, 10 runs (226 atoms): 268 to 491 s each on 16 vCPUs (AMD EPYC, Intel Xeon)."]}